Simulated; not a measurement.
{"material": "amorphous Ca₀.₈Si₀.₂O₁.₂ on Si", "family": "amorphous insulators on silicon, germanium and other cubic channels", "design": {"channel": "Si", "host": "Ca", "guest": "Si", "share": 0.2, "nitrogen": 0}, "what": "band alignment of amorphous Ca₀.₈Si₀.₂O₁.₂ and Si(001), as the mean of 10 stacks", "method": "A stack is periodic, with two abrupt interfaces on Si(001), and has no native oxide, interlayer or hydrogen. No fixed charge is added. The insulator has just enough extra anions to take the electrons of the faces' cut bonds. The insulator was melted and quenched between the faces by the learned potential PET-MAD, with every mass set to 25 u, under restraints that keep the channel whole, its back bonds free of anions, the anions apart and the film unpolarised. Then r²SCAN relaxed it for up to about eight steps at one k-point, with the channel's inner planes held, and lined up the two sides by the potentials at their atoms. The insulator's edges are medians over 6 cells of the glass alone, which PET-MAD quenched and r²SCAN relaxed. They are from PBE0 with 1/ε∞ of exact exchange, in one snapshot of PET-MAD's zero-point and 300 K vibrations. The channel's edges are HSE06's at r²SCAN's lattice, with the valence edge raised as spin–orbit coupling raises r²SCAN's. The code is our DFT code, but for the channel's lattice and spin–orbit shift and the glass's ε∞, which are VASP's. VASP is version 6.6.1, in our patched build r9 for the channel, and our patched build r10 for the permittivity. Stacks and cells of the glass are tested by their structures, with limits of our own, and those that fail are left out of the means. A stack fails if no chain of bonds leads through its insulator, if it holds a molecule of N₂, or if it partly crystallised. A cell of the glass fails for either of the last two reasons, and also counts as partly crystallised if neighbouring cations' bond-order vectors q₆ overlap by over 0.5 on average. One with a bond between two anions is also run in r²SCAN on 2×2×2 k-points, and fails unless it has a gap of at least 0.5 eV there. Any that fail several tests are counted under only one. The method's own check against measurements was made without these tests. PET-MAD gives forces in two ways, as the gradient of its energy and by a quicker direct prediction, which needn't agree with it. The glass alone was quenched with the gradient. The stacks, and the glasses in the method's own check against measurements, were quenched with the direct forces. On average, the middles of the stacks' films are 85% as dense as the glass. The optical permittivity is from r²SCAN in VASP.", "check_against_measurements": {"summary": "This method failed its check, against internal photoemission from one group on 12 channels and photoemission from seven groups on silicon. Between channels, a change in the insulator's conduction edge over the channel's valence edge was 0.68 eV off (root mean square), where 0.5 was allowed and predicting no change gives 0.70. A change of insulator was 0.69 eV off for electrons, against 0.64, and 0.87 for holes, against 0.92. Without silica, both were about twice as far off as predicting no change. Against internal photoemission, the conduction edges of insulators other than silica lay 0.5 eV too low on silicon, on average, and 0.5 eV too high on germanium. Barriers for holes were 0.7 eV too high on average, and Al₂O₃'s and HfO₂'s on silicon 0.9 to 2.3 eV too high. Nine of the alloy channels weren't compared, SiGe among them. The channel's gap, which the barrier for electrons subtracts, is unchecked, as are the density, the permittivity and the bonds.", "properties": {}}, "caveats": ["The potential feels no long-range field, and it sets where the ions near the interface end up, and so the interface's dipole. Melting eight pairs again in r²SCAN moved their mean barriers by up to 0.7 eV, and the standard errors leave that out.", "A stack has a gap if r²SCAN gives it over 0.3 eV at its one k-point. The others are averaged in, and the mean is unsound if they are the majority.", "By our own rule, a cell is partly crystallised if its cations' strongest Bragg peak is over half a perfect crystal's. Glassy ones have 0.15 to 0.4 of it, and some lie between.", "The hybrid's gaps of these glasses can miss those of real films by about 2 eV either way. Silica's is 9.9 eV against a measured 8.9 (Afanas'ev and Stesmans, 2000)."], "percent_of_stacks_with_a_gap": 90.0, "channel_gap_ev": 1.117, "values": {"electron_barrier_ev": 1.856, "hole_barrier_ev": 2.957, "insulator_gap_ev": 5.93, "density_g_cm3": 2.894, "optical_permittivity": 2.987}, "standard_errors_of_sampling": {"electron_barrier_ev": 0.142, "hole_barrier_ev": 0.127, "insulator_gap_ev": 0.136, "density_g_cm3": 0.031, "optical_permittivity": 0.02}, "standard_deviation_between_stacks_ev": 0.331, "with_the_glass_edges_from": {"r2scan": {"electron_barrier_ev": 1.12, "hole_barrier_ev": 1.499}, "hse06": {"electron_barrier_ev": 1.385, "hole_barrier_ev": 2.212}, "dielectric_dependent_pbe0_at_rest": {"electron_barrier_ev": 1.971, "hole_barrier_ev": 3.114}}, "tests_of_the_structures": {"stacks": {"calculated": 10, "passed": 10}, "cells_of_the_glass": {"calculated": 6, "passed": 6}}, "definitions": "The barrier for holes is the channel's valence edge less the insulator's, and that for electrons is the insulator's conduction edge less the channel's. By our own rule, the glass's valence edge passes over one filled level for every 20 anions, which in oxides usually puts it 0.2 to 0.7 eV under the highest, and with nitrogen can put it further. Its conduction edge passes over up to as many empty levels that are spread over fewer than ten atoms.", "run_times": ["r²SCAN and HSE06 on the channel's crystal in our DFT code (8 atoms): 26 s on 16 vCPUs (Intel Xeon).", "melt and quench of the insulator on the channel with PET-MAD, 10 runs (225 atoms): 544 to 1,402 s each on 16 vCPUs (AMD EPYC, Intel Xeon).", "r²SCAN relaxation of the stack in our DFT code, 10 runs (225 atoms): 125 to 581 s each on 16 vCPUs (AMD EPYC, Intel Xeon).", "melt, quench and vibrations of the glass with PET-MAD, on its energy's gradient, 6 runs (110 atoms): 2,086 to 2,393 s each on 4 vCPUs (Intel Xeon).", "r²SCAN relaxation of the glass in our DFT code, 6 runs (110 atoms): 94 to 356 s each on 16 vCPUs (AMD EPYC, Intel Xeon).", "levels of the glass in our DFT code, once with HSE06 and twice with dielectric-dependent PBE0, 6 runs (110 atoms): 266 to 454 s each on 16 vCPUs (AMD EPYC, Intel Xeon)."]}